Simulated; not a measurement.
{"material": "amorphous In₁₅Te₆₇Se₁₈", "family": "selector and phase-change alloys", "design": {"base": "Te", "second": "In", "second_percent": 15, "third": "Se", "third_percent": 18, "fourth": null, "fourth_percent": 0}, "nominal_atomic_percent": {"In": 15.0, "Se": 18.0, "Te": 67.0}, "method": "One cell of this glass, which learned potentials quenched from the melt and DFT then relaxed. One cell's values scatter about the glass's. The melts were cooled under a load, which was chosen to bring six trial glasses near their measured densities. So fast a quench leaves more disorder than a real glass has, and the composition may really crystallise or unmix. VASP then calculated the cells in r²SCAN+rVV10 at one k-point, without spin. A cell counts as relaxed if no force is over 0.15 eV/Å. A learned potential proposes how the ions follow a strain or a field, and directions in which it slides are pinned. That can leave one cell's modulus a fifth too high. The moduli are Voigt's averages, an upper bound. Neighbours are counted within 0.4 Å of the sum of their covalent radii but not across four-membered rings, and their means are over the atoms. The mean bond length averages each kind of bond's median. The formation energy is from the elements' crystals and molecules, whose runs had their own cutoff and k-meshes, with no correction. The electrons' responses are plain r²SCAN's. The spectrum is of independent electrons on a finer mesh, with the empty bands raised by HSE06's shift. Tauc's line is fitted where α is 100,000 to 400,000 per cm. The index is at 1550 nm, from that spectrum alone. The index leaves out the defects' absorption, below the Tauc gap or under 0.25 eV in r²SCAN. A nearly gapless cell's index can be a fifth from the others'.", "check_against_measurements": {"summary": "Against measurements on chalcogenide films and glasses, this method's mean error, and its root-mean-square error in a change, were: density 3% low and 4% (32 cases, and 1 with no value); Young's modulus 14% low and 20% (32 cases); index 7% high and 11% (18 cases); dielectric constant κ 4% high and 24% (8 cases, and 2 with no value); Tauc gap 22% low and 29% (27 cases). Over amorphous materials of all sorts, they were 1% high and 2% for 50 bond lengths, and 1% high and 13% for 53 coordination numbers. Between like materials the Tauc gap did no better than predicting no change. There were too few cases to judge dielectric constant κ. No formation energy or thermal conductivity was compared.", "properties": {"density": {"bar": "met", "least_change_taken_as_resolved": "10%"}, "Young's modulus": {"bar": "missed, with an error in a change of 20%, against a bar of 13% and 44% for predicting no change", "least_change_taken_as_resolved": "22%"}, "refractive index": {"bar": "missed, with an error in a change of 11%, against a bar of 3.5% and 22% for predicting no change", "least_change_taken_as_resolved": "13%"}, "mean bond length": {"bar": "missed, with an error in a change of 2.7% among films, against a bar of 2% and 22% for predicting no change", "least_change_taken_as_resolved": "4%"}, "mean coordination number": {"bar": "missed, with an error in a change of 13% (15% among films), against a bar of 10% and 69% for predicting no change", "least_change_taken_as_resolved": "17%"}}, "failed": {"Tauc gap, between like materials": "an error in a change of 29%, against a bar of 9% and 24% for predicting no change"}}, "atoms_in_the_cell": {"In": 14, "Se": 18, "Te": 66}, "density_g_per_cm3": 5.719, "youngs_modulus_gpa": 23.895, "mean_coordination": 2.796, "mean_bond_length_angstrom": 2.801, "formation_energy_ev_per_atom": -0.094, "bulk_modulus_gpa": 17.842, "shear_modulus_gpa": 9.358, "failures": [], "structure_from_the_learned_potential": {"cubic_cell_side_angstrom": 14.789, "positions_angstrom": {"In": [[13.913, 0.677, 5.832], [6.233, 2.807, 10.477], [9.892, 13.765, 5.436], [3.631, 10.567, 14.091], [8.516, 12.593, 1.9], [4.499, 9.454, 9.882], [12.868, 13.383, 3.083], [4.594, 11.99, 7.26], [7.041, 10.936, 13.148], [8.249, 10.062, 6.797], [14.572, 11.434, 13.79], [7.81, 8.717, 1.372], [7.589, 14.014, 9.72], [6.309, 14.343, 14.319]], "Se": [[4.728, 12.786, 12.835], [10.325, 14.342, 2.821], [1.883, 12.223, 0.791], [7.904, 1.069, 11.479], [7.029, 8.023, 3.876], [5.994, 10.556, 0.826], [8.588, 13.079, 14.014], [3.121, 11.611, 9.394], [7.966, 12.08, 5.244], [5.711, 9.592, 7.349], [5.083, 1.738, 13.647], [12.409, 13.141, 5.797], [9.75, 10.346, 2.305], [7.055, 11.495, 10.46], [5.149, 9.007, 12.403], [13.108, 9.524, 0.341], [1.564, 10.047, 12.487], [14.607, 0.516, 3.267]], "Te": [[12.327, 8.652, 11.436], [9.33, 6.715, 4.066], [11.936, 5.103, 10.33], [4.021, 1.326, 9.544], [8.479, 4.292, 9.169], [3.327, 12.371, 4.639], [0.133, 1.052, 0.001], [3.236, 7.028, 9.163], [9.165, 8.968, 13.293], [12.602, 9.21, 8.765], [12.484, 5.995, 2.703], [1.071, 13.717, 11.373], [4.301, 9.114, 3.914], [9.209, 1.34, 6.836], [14.13, 13.257, 9.137], [8.385, 1.97, 1.314], [3.25, 0.565, 5.126], [11.401, 0.113, 12.288], [5.034, 5.249, 2.85], [3.638, 3.467, 5.652], [2.557, 3.306, 11.202], [14.055, 7.246, 4.765], [6.762, 1.242, 3.461], [10.243, 13.383, 9.048], [12.241, 11.371, 11.93], [5.844, 14.513, 7.614], [12.446, 9.428, 4.839], [10.129, 7.934, 6.47], [7.988, 6.972, 9.491], [0.049, 3.78, 5.691], [14.246, 5.914, 8.758], [6.733, 3.565, 14.514], [1.245, 3.813, 8.309], [8.208, 3.571, 5.324], [13.633, 4.863, 12.673], [9.738, 4.404, 12.407], [3.271, 6.818, 5.047], [2.804, 8.491, 1.494], [0.471, 5.141, 0.551], [12.203, 4.334, 6.508], [11.347, 2.359, 13.92], [13.047, 13.704, 0.058], [0.956, 7.709, 14.051], [0.787, 6.585, 11.362], [14.712, 1.412, 11.875], [11.416, 2.354, 4.708], [4.823, 4.987, 11.577], [2.6, 14.288, 14.217], [8.504, 5.92, 1.102], [5.905, 13.595, 2.294], [3.182, 3.135, 2.498], [11.022, 10.963, 14.632], [2.594, 3.44, 14.572], [7.701, 6.703, 12.25], [9.287, 10.557, 9.448], [0.841, 11.52, 5.453], [0.345, 10.5, 8.998], [14.359, 10.852, 3.02], [1.509, 14.72, 7.265], [13.29, 3.281, 2.705], [4.694, 6.638, 0.516], [6.06, 4.055, 6.997], [1.922, 8.326, 7.068], [10.822, 1.404, 9.862], [10.997, 5.782, 14.581], [13.436, 1.499, 8.847]]}}, "structure_relaxed_by_dft": {"cubic_cell_side_angstrom": 14.925, "positions_angstrom": {"In": [[14.038, 0.911, 5.764], [6.443, 2.442, 10.535], [10.217, 13.488, 5.844], [3.429, 10.981, 13.917], [8.556, 12.493, 1.961], [4.373, 9.662, 10.142], [12.945, 13.244, 3.129], [4.685, 11.911, 7.451], [7.047, 11.136, 13.397], [8.293, 9.923, 7.054], [14.651, 11.858, 13.691], [8.181, 8.851, 1.382], [7.715, 13.841, 9.78], [6.401, 14.52, 14.689]], "Se": [[4.967, 12.953, 13.048], [10.425, 14.179, 3.14], [1.73, 12.431, 0.713], [8.069, 0.684, 11.601], [7.388, 8.332, 4.063], [6.371, 10.74, 1.11], [8.683, 13.263, 14.275], [3.128, 11.859, 9.505], [8.27, 11.855, 5.355], [5.75, 9.497, 7.644], [5.16, 1.673, 13.73], [12.86, 13.33, 5.923], [10.194, 10.417, 2.235], [7.221, 11.379, 10.61], [5.053, 9.211, 12.647], [13.262, 9.676, 0.007], [1.423, 10.321, 12.364], [0.056, 0.079, 3.206]], "Te": [[12.777, 8.939, 11.771], [9.365, 6.69, 4.267], [12.031, 4.803, 10.773], [4.389, 0.951, 9.254], [8.584, 4.193, 9.513], [3.291, 11.886, 4.816], [14.771, 0.989, 0.711], [3.186, 7.182, 9.322], [9.146, 9.088, 13.342], [12.677, 9.212, 8.953], [12.661, 6.224, 2.78], [0.903, 14.124, 11.573], [4.63, 9.528, 3.923], [9.273, 1.195, 6.38], [14.254, 13.705, 9.19], [8.39, 1.974, 1.271], [3.428, 1.131, 4.939], [11.833, 0.669, 11.927], [5.175, 5.746, 2.683], [3.797, 3.858, 5.529], [2.645, 2.783, 11.116], [14.081, 7.275, 5.086], [6.842, 1.453, 3.581], [10.363, 13.21, 8.998], [12.309, 11.656, 11.918], [6.153, 14.348, 7.462], [12.284, 9.31, 4.919], [10.213, 7.806, 6.781], [7.31, 6.627, 9.951], [14.842, 3.87, 5.799], [14.631, 5.47, 9.063], [6.766, 3.517, 14.587], [1.312, 3.182, 8.546], [8.241, 4.198, 5.31], [13.753, 5.008, 13.09], [9.962, 4.39, 12.749], [3.198, 7.369, 5.057], [2.838, 8.907, 1.173], [0.589, 5.569, 0.671], [12.106, 4.233, 6.282], [11.039, 2.039, 14.143], [12.84, 13.765, 0.206], [1.019, 8.065, 14.119], [0.918, 6.377, 11.359], [14.503, 1.562, 12.304], [11.48, 2.291, 4.373], [4.746, 4.622, 11.278], [2.338, 14.782, 14.857], [8.605, 6.023, 1.168], [6.08, 13.866, 2.609], [3.448, 3.516, 2.225], [11.181, 11.206, 14.651], [2.644, 3.94, 14.592], [7.599, 6.803, 12.701], [9.486, 10.442, 9.649], [0.651, 11.171, 5.553], [0.085, 10.745, 8.913], [14.246, 10.659, 3.032], [1.728, 0.011, 6.787], [13.351, 3.602, 2.519], [4.907, 7.155, 0.373], [6.125, 4.184, 7.079], [1.878, 8.559, 7.233], [10.515, 1.32, 8.866], [11.145, 6.027, 14.76], [13.326, 1.626, 8.585]]}}, "run_times": ["melt and quench on a learned NEP in LAMMPS, and an anneal on PET-MAD-S 1.6, 6 runs (98 to 102 atoms): 646 to 1,227 s each on 4 vCPUs (AMD EPYC, Intel Xeon).", "r²SCAN+rVV10 relaxation in VASP, 6 runs (98 to 102 atoms): 945 to 2,489 s each on 16 vCPUs (AMD EPYC, Intel Xeon).", "a step, with no result, 4 runs: 135 to 20,592 s each on 16 vCPUs (AMD EPYC).", "r²SCAN+rVV10 elastic constants in VASP, 6 runs (98 to 102 atoms): 1,414 to 2,705 s each on 16 vCPUs (AMD EPYC, Intel Xeon).", "HSE06 levels in VASP, 4 runs (98 to 102 atoms): 175 to 311 s each on 16 vCPUs (AMD EPYC, Intel Xeon).", "r²SCAN optical spectrum in VASP, 4 runs (98 to 102 atoms): 422 to 976 s each on 16 vCPUs (AMD EPYC, Intel Xeon)."]}